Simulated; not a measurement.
{"formula": "La2CoSi", "space_group": "R3m", "property": "relaxed structure and formation energy", "method": {"name": "r²SCAN+rVV10", "program": "dft", "known_error": "On layered crystals in our tests, it missed measured formation enthalpies by 0.08 eV per atom and volumes by 1.9% on average. Its competing phases and elements may have used any of our builds. Put on one zero, their energies agreed within 0.13 meV per atom in nine of ten, but about one magnetic run in fifty ended in another state."}, "notes": ["A learned potential took the relaxation's first steps, and DFT finished it. No distortion of lower symmetry was looked for, except any that an order of spins or orbitals brings, so the crystal may be unstable against one.", "The hull is built from a list of measured and predicted phases of these elements, in the same method. Most of those were relaxed by a learned potential and then loosely by DFT, which in a few left the potential's cell as it was.", "In our tests the cohesive energies of 22 transition metals missed by 0.4 eV per atom on average, and a compound carries its elements' errors in proportion.", "The states at the Fermi level are averaged over about 0.1 eV.", "A label such as La1 counts that element's sites, in the structure's order.", "Our list of phases has no other structure of this formula, so none was compared.", "r²SCAN puts the magnetic metals Cr, Fe and Co too low in energy beside many of their compounds, so one that has been made can seem unstable, most of all where that element is among its competing phases. In our tests, the formation energies of CoSb, Co₂P, Zr₂Co, HfCo₂, FeGe, FeSi and Cr₃Si lay about 0.1 to 0.2 eV per atom above measured ones, but those of Pt's alloys with Cr or Fe (CrPt₃, FePt, FePt₃ and Fe₃Pt) lay about as far below.", "r²SCAN+rVV10 can give a metal moments that are too large, or that the real one lacks, and can choose the wrong order."], "caution": "Some of these results are doubtful; see the notes after them.", "structure": {"cell": {"a": 4.11, "c": 22.111}, "sites": [["La", "3a", 0, 0, 0], ["La", "3a", 0, 0, 0.1691], ["Co", "3a", 0, 0, 0.4132], ["Si", "3a", 0, 0, 0.7525]], "relaxed_in": "r²SCAN+rVV10", "before_relaxation": {"source": "a calculated one from the Alexandria database", "space_group": "R3m", "cell": {"a": 4.088, "c": 23.068}, "sites": [["La", "3a", 0, 0, 0], ["La", "3a", 0, 0, 0.1643], ["Co", "3a", 0, 0, 0.4141], ["Si", "3a", 0, 0, 0.7497]]}}, "values": {"formation_energy_eV_per_atom": -0.414, "energy_above_hull_meV_per_atom": 75, "cohesive_energy_eV_per_atom": 4.98, "band_gap_eV": 0.0, "states_at_fermi_level_per_eV_per_atom": 0.75, "unenhanced_sommerfeld_coefficient_mJ_per_K2_per_mol_of_atoms": 1.77, "density_g_per_cm3": 5.62, "volume_Å3_per_atom": 26.96, "magnetic_order": "antiferromagnetic", "kind_of_order_is_decided_in_this_method": true, "net_moment_μB_per_formula_unit": 0.0, "dimensions_of_bonding": 2, "is_polar": true, "nearest_neighbours_Å": {"Co–Si": 2.38, "La–Co": 2.96, "La–Si": 3.0}, "neighbours": {"La1": "3 Co at 2.96 Å, 3 Si at 3.04 Å and 1 La at 3.74 Å", "La2": "3 Si at 3.00 Å, 3 Co at 3.09 Å and 1 La at 3.74 Å", "Co": "3 Si at 2.38 Å and 6 La (3 at 2.96 and 3 at 3.09 Å)", "Si": "3 Co at 2.38 Å and 6 La (3 at 3.00 and 3 at 3.04 Å)"}, "lowest_mixture_of_other_formulas": [{"formula": "LaCoSi", "space_group": "P4/nmm", "share_of_atoms": 0.536, "formation_energy_eV_per_atom": -0.645, "structure_is_from": "the Materials Project"}, {"formula": "La5CoSi2", "space_group": "Pbam", "share_of_atoms": 0.286, "formation_energy_eV_per_atom": -0.478, "structure_is_by_analogy": true}, {"formula": "La4Co", "space_group": "I4_1/amd", "share_of_atoms": 0.179, "formation_energy_eV_per_atom": -0.035, "structure_is_from": "Alexandria"}], "energy_above_that_mixture_meV_per_atom": 75}, "notes_on_the_results": {"notes": ["In a separate calculation of its elastic constants at 0 K, a strain lowered the structure's energy, so it came out mechanically unstable. These values are for it undistorted.", "The strongest bonds, judged by their lengths, form layers, and the shortest contact between those is La–La at 4.34 Å.", "The formation energy is relative to double hcp La, ferromagnetic fcc Co (lower in r²SCAN+rVV10 than its usual form) and diamond Si."]}, "run_times": {"relaxation_and_ground_state": ["The learned potential PET-OMat, first guess at the structure, which DFT may not use (4 atoms): 9 s on 4 vCPUs (AMD EPYC).", "r²SCAN+rVV10 single point, 7 runs: from 8 s (4 atoms, 100 k-points, spin-polarised) to 33 s (4 atoms, 1,024 k-points, spin-polarised, light settings) on 4 vCPUs (AMD EPYC), summing to 2.1 min.", "r²SCAN+rVV10 single point, 5 runs (spin-polarised): from 21 s (8 atoms, 196 k-points, light settings) to 2.3 min (16 atoms, 256 k-points, light settings) on 16 vCPUs (AMD EPYC), summing to 4.8 min.", "r²SCAN+rVV10 relaxation, 3 runs (spin-polarised): from 20 s (4 atoms, 392 k-points, 5 steps) to 68 s (4 atoms, 2,048 k-points, 4 steps) on 16 vCPUs (AMD EPYC), summing to 2.3 min.", "r²SCAN+rVV10 single point with band energies (8 atoms, 1,024 k-points, bands at 111 k-points, spin-polarised): 51 s on 16 vCPUs (AMD EPYC).", "Together these used 2.3 vCPU-hours."]}}